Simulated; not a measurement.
{"property": "core-level binding energies and their shifts (XPS)", "surface": "amorphous Al₂O₃ with 7.2 F per nm²", "species": "AlMe3 (trimethylaluminium), adsorbed whole. Its Al is bonded to 1 F of the surface; 1 of its C is bonded to 1 Al of the surface. Within the slab 1 Al–O and 1 Al–F bonds opened.", "structure_from": "r²SCAN+rVV10 in our DFT code relaxed it, after a search with a learned potential. It's the lowest structure found in which the adsorbate stays whole, but the search also met a lower product of a reaction. In that functional it lies at -1.47 eV from the clean slab and the free adsorbate.", "series": ["Core levels after adsorption of the methylaluminium chlorides on amorphous Al₂O₃ with 7.2 F per nm², changing the number of Cl", "Core levels after adsorption of compounds of Al on amorphous Al₂O₃ with 7.2 F per nm², changing the ligands", "Core levels after adsorption of the compounds MMe3 on amorphous Al₂O₃ with 7.2 F per nm², changing the central atom M", "Core levels after adsorption of AlMe3 on amorphous Al₂O₃, changing how the surface is ended"], "slab": "The slab was cut from a glass that the learned potential PET-MAD-S 1.6 quenched from the melt, and that r²SCAN+rVV10 relaxed to zero stress. Its lower part is held, and carries three split water molecules. That potential placed the water, and annealed the slab, and r²SCAN+rVV10 then chose among several forms. The top's F atoms took the places of the hydroxyls from four split water molecules. Here its cell has 37 Al, 53 O, 8 F, 15 H and 3 C in all, on 1.11 nm², which makes 0.90 of the added species per nm². This is one patch of 1.1 nm² of one glass, whose sites differ from each other and from other patches'. The clean face is metastable, as a rearranged form of a slab of 103 atoms lies about 1.2 eV lower in r²SCAN+rVV10.", "definition": "A binding energy is the energy that takes one electron out of that atom's core shell, with the other electrons relaxed and the nuclei held, as in the main line of an X-ray photoelectron spectrum (XPS). It counts from the clean face's vacuum level, with the substrate's own lines held where they are on the clean face, as spectra are aligned in practice. A measured spectrum counts from the sample's Fermi level, and so lies several eV lower, so it's the distances between the lines here, the substrate's included, that compare with one. A shift is this line less the other, so that a positive one is a higher binding energy. Its initial-state part is the change in the depth of the shell's Kohn–Sham level without a hole, and its final-state part is the rest, which is negative where the hole is better screened. Satellites, multiplets and vibrations are left out.", "method": "Plane-wave PAW DFT in VASP 6.6.1, in r²SCAN, HSE06 and PBEsol, all on that one structure, with a cutoff of 450 eV, real-space projectors, Gaussian smearing of 0.05 eV, the Γ point, and the Coulomb kernel cut off across the vacuum. The PAW files are Al_GW, O, F, H and C. Each energy is the difference of two self-consistent total energies, with and without the hole (ΔSCF). The hole is spherical and has no spin, and the rest of the core is frozen. The runs have no spin. The electron leaves the slab. Our own classical correction turns the thin slab, with a hole in every cell, into a thick solid with one hole. It treats the hole as a charge in a layered dielectric (after Komsa and Pasquarello, Phys. Rev. Lett. 110, 095505, 2013), whose permittivity is the slab's own answer to a field in r²SCAN. With a hole the bands' fillings are held, with few or no empty bands, so VASP's warnings of too few bands and of their order are expected. The energy is minimised until a step gains under 3 meV, or for at most 16 steps (twice, if those still gain over 30), in PBEsol from the ground state's orbitals, and then in each other functional from the last one's. That aims at the state which grows out of the ground state, though where the hole pulls an empty level down, electrons can drift into it. Charges are Bader's, from critic2, and count the hole's own. They're only a rough guide to a shift, since a hole makes its atom's basin swell, and the border between two atoms of one element moves easily. So a species' gain of Bader electrons overstates what the hole draws from the slab, most of all where its atom is bonded to the surface. A bond here is a distance within about 0.4 Å of the sum of two covalent radii.", "scale": "The calculation gives only differences, so each functional is made to match one measured line of each element, which no shift depends on: Al 2p3/2 at 72.7 eV from the Fermi level in aluminium (as given by Preobrajenski et al., 2021), with HSE06 made to match r²SCAN on AlCl3 gas instead; C 1s at 290.84 eV in CH4 gas (as given by Wang and Chong, 2025); F 1s at 694.31 eV in HF gas (as given by Beach, 1985); O 1s at 539.9 eV in H2O gas (as given by Ozaki et al., 2016). ", "known_errors": "Our lab check was on OH, water and small molecules on oxides, half of them on TiO₂. r²SCAN missed 14 measured shifts between two lines of one element in one sample by 0.30 eV on average, or 11% of their mean size (HSE06 by 0.31 eV and PBEsol by 0.29 eV), and by 1.1 at most, and had the right sign in 14 of the 14 of 0.2 eV or more. It missed 4 distances between lines of unlike elements by 0.34 eV on average, or 0.16% (HSE06 by 0.26 eV and PBEsol by 0.53 eV), and by 0.5 at most. That met our own marks. It had no case like this one, with such a species on this sort of substrate, so these values' errors may be larger. The scale of Al is set in a metallic crystal, and carries over to other materials less well. On such scales r²SCAN's binding energies of gases were off from measurements by -0.1 to +0.1 eV for Sn, -1.2 to -0.3 eV for Ti, -1.1 to -0.3 eV for Cr, +0.3 to +0.4 eV for Fe and +0.2 to +0.9 eV for Co (at most 0.3%), and no other element was tested. A distance between such a line and another element's has that error too, and shifts between like compounds should be surer. On the molecules by which we chose the PAW files, r²SCAN's shifts differed on average from those of all-electron PySCF, whose whole core relaxes, by 0.15 eV for Al (6%; 6 molecules; 0.09 eV in the final-state part alone), 0.05 eV for C (1%; 10 molecules; 0.03 eV in the final-state part alone), 0.03 eV for F (3%; 8 molecules; 0.01 eV in the final-state part alone) and 0.03 eV for O (2%; 8 molecules; 0.05 eV in the final-state part alone). In tests on a few insulators and semiconductors, a line moved by 0.03 eV on average and 0.16 at most with the holes twice as far apart, at the same coverage (21 holes, in PBEsol); by 0.03 eV on average and 0.10 at most with a thicker slab (9 holes, in PBEsol); by 0.01 eV on average and 0.08 at most with a finer k-mesh (15 holes, in PBEsol); by 0.03 eV on average and 0.13 at most with a cutoff of 600 eV and exact projectors (9 holes, in r²SCAN). Between our thin slabs of one compound, the distance of the substrate's own lines from each other varies by up to about 0.4 eV (0.7 in SrTiO₃). No shift of a surface species from a free molecule was checked against measurements, and such a one also has the error of the face's vacuum level. The lines are for this coverage, and include the field of the species in the other cells. In three PBEsol tests outside metals, a quarter of the coverage moved a line by 0.14 to 0.37 eV, or 14 to 27% of the species' change to the vacuum level. A line also depends on its structure: bonds 0.02 Å shorter moved one molecule's Hf 4f by 0.22 eV.", "doubts_on_the_structure": ["It counts as whole, but has 1 Al–C bond stretched by over 18%, and so has gone part of the way to a reaction."], "substrate": {"about": "Its own lines are of a hole on one atom near the clean slab's middle, which is only 5 Å under its outermost atoms, moved by their initial-state shifts to the mean of that element's atoms there.", "binding_energy_eV": {"Al 2p3/2": {"r²SCAN": 81.18, "HSE06": 81.2, "PBEsol": 80.92}, "O 1s": {"r²SCAN": 537.72, "HSE06": 537.72, "PBEsol": 537.74}}, "standard_deviation_of_those_atoms'_levels_in_r²SCAN_eV": {"Al": 0.41, "O": 0.36}, "electronic_permittivity_in_the_slab's_middle_in_r²SCAN": 2.7, "change_of_the_vacuum_level_from_the_clean_face's_in_r²SCAN_eV": -0.8}, "lines": [{"line": "Al 2p3/2", "atom": "Al1", "which_is": "Al in AlMe3, bonded to 2 C, and to F of the surface", "atoms_like_it_with_itself": 1, "bond_lengths_ang": {"C": [1.93, 1.93], "surface F": [1.81]}, "height_over_the_clean_face's_outermost_heavy_atom_ang": 1.7, "binding_energy_eV": {"r²SCAN": 80.66, "HSE06": 80.69, "PBEsol": 80.51}, "shifts": [{"from": "the substrate's own line", "eV": {"r²SCAN": -0.53, "HSE06": -0.51, "PBEsol": -0.41}, "initial-state_part_in_r²SCAN_eV": -0.7, "final-state_part_in_r²SCAN_eV": 0.17}, {"from": "free AlMe3's Al bonded to 3 C", "eV": {"r²SCAN": 1.32, "HSE06": 1.39, "PBEsol": 1.19}, "initial-state_part_in_r²SCAN_eV": 2.12, "final-state_part_in_r²SCAN_eV": -0.8}], "in_r²SCAN": {"bader_charge_without_and_with_the_hole_e": [2.32, 2.36], "species'_gain_of_bader_electrons_with_the_hole": 0.13, "correction_for_the_hole's_images_already_included_eV": 3.25}}, {"line": "C 1s", "atom": "C2", "which_is": "C in AlMe3, bonded to 3 H, and to Al of the surface", "atoms_like_it_with_itself": 1, "bond_lengths_ang": {"H": [1.09, 1.1, 1.1], "surface Al": [2.01]}, "height_over_the_clean_face's_outermost_heavy_atom_ang": 0.5, "binding_energy_eV": {"r²SCAN": 290.55, "HSE06": 290.61, "PBEsol": 290.56}, "shifts": [{"from": "free AlMe3's C bonded to 3 H and Al", "eV": {"r²SCAN": 1.09, "HSE06": 1.13, "PBEsol": 1.02}, "initial-state_part_in_r²SCAN_eV": 2.1, "final-state_part_in_r²SCAN_eV": -1.01}], "in_r²SCAN": {"bader_charge_without_and_with_the_hole_e": [-0.62, -1.43], "species'_gain_of_bader_electrons_with_the_hole": 0.14, "correction_for_the_hole's_images_already_included_eV": 3.13}}, {"line": "C 1s", "atom": "C3", "which_is": "C in AlMe3, bonded to 3 H and Al", "atoms_like_it_with_itself": 2, "bond_lengths_ang": {"H": [1.09, 1.09, 1.09], "Al": [1.93]}, "height_over_the_clean_face's_outermost_heavy_atom_ang": 1.6, "binding_energy_eV": {"r²SCAN": 289.75, "HSE06": 289.83, "PBEsol": 289.82}, "shifts": [{"from": "free AlMe3's C bonded to 3 H and Al", "eV": {"r²SCAN": 0.3, "HSE06": 0.35, "PBEsol": 0.28}, "initial-state_part_in_r²SCAN_eV": 1.0, "final-state_part_in_r²SCAN_eV": -0.7}], "in_r²SCAN": {"bader_charge_without_and_with_the_hole_e": [-0.76, -1.39], "species'_gain_of_bader_electrons_with_the_hole": 0.07, "range_of_the_like_atoms'_initial-state_shifts_from_this_one_eV": [0.0, 0.15], "correction_for_the_hole's_images_already_included_eV": 3.25}}, {"line": "Al 2p3/2", "atom": "Al4", "which_is": "surface Al bonded to F and 3 O, and to C of the species", "atoms_like_it_with_itself": 1, "bond_lengths_ang": {"F": [1.83], "O": [1.86, 1.92, 1.97], "species C": [2.01]}, "height_over_the_clean_face's_outermost_heavy_atom_ang": -1.4, "binding_energy_eV": {"r²SCAN": 81.12, "HSE06": 81.1, "PBEsol": 80.83}, "shifts": [{"from": "the substrate's own line", "eV": {"r²SCAN": -0.06, "HSE06": -0.09, "PBEsol": -0.09}, "initial-state_part_in_r²SCAN_eV": -0.01, "final-state_part_in_r²SCAN_eV": -0.05}], "in_r²SCAN": {"bader_charge_without_and_with_the_hole_e": [2.48, 2.8], "correction_for_the_hole's_images_already_included_eV": 2.89}}, {"line": "F 1s", "atom": "F5", "which_is": "surface F bonded to Al, and to Al of the species", "atoms_like_it_with_itself": 1, "bond_lengths_ang": {"Al": [1.77], "species Al": [1.81]}, "height_over_the_clean_face's_outermost_heavy_atom_ang": 0.4, "binding_energy_eV": {"r²SCAN": 693.8, "HSE06": 693.74, "PBEsol": 693.64}, "in_r²SCAN": {"bader_charge_without_and_with_the_hole_e": [-0.89, -0.07], "correction_for_the_hole's_images_already_included_eV": 3.09}}, {"line": "O 1s", "atom": "O6", "which_is": "surface O bonded to 3 Al", "atoms_like_it_with_itself": 1, "bond_lengths_ang": {"Al": [1.78, 1.85, 1.86]}, "height_over_the_clean_face's_outermost_heavy_atom_ang": -3.7, "binding_energy_eV": {"r²SCAN": 537.47, "HSE06": 537.47, "PBEsol": 537.5}, "shifts": [{"from": "the substrate's own line", "eV": {"r²SCAN": -0.25, "HSE06": -0.25, "PBEsol": -0.24}, "initial-state_part_in_r²SCAN_eV": -0.36, "final-state_part_in_r²SCAN_eV": 0.11}], "in_r²SCAN": {"bader_charge_without_and_with_the_hole_e": [-1.66, -0.95], "correction_for_the_hole's_images_already_included_eV": 2.67}}, {"line": "Al 2p3/2", "atom": "Al7", "which_is": "surface Al bonded to F and 3 O", "atoms_like_it_with_itself": 1, "bond_lengths_ang": {"F": [1.65], "O": [1.76, 1.82, 1.85]}, "height_over_the_clean_face's_outermost_heavy_atom_ang": -1.6, "binding_energy_eV": {"r²SCAN": 81.12, "HSE06": 81.15, "PBEsol": 80.86}, "shifts": [{"from": "the substrate's own line", "eV": {"r²SCAN": -0.06, "HSE06": -0.05, "PBEsol": -0.06}, "initial-state_part_in_r²SCAN_eV": -0.46, "final-state_part_in_r²SCAN_eV": 0.4}], "in_r²SCAN": {"bader_charge_without_and_with_the_hole_e": [2.49, 2.96], "correction_for_the_hole's_images_already_included_eV": 2.82}}], "agreement_of_the_functionals": {"shifts_whose_sign_they_agree_on": 5, "shifts_whose_sign_they_disagree_on": 0, "other_shifts_within_0.1_eV_of_zero_in_one_or_more": 2, "their_mean_span": "0.08 eV, or 15% of the shifts' mean size"}, "clean_face's_top_atoms'_binding_energies_in_r²SCAN_eV": ["F bonded to 2 Al, 0.0 Å deep: 692.31", "F bonded to 2 Al, 1.3 Å deep: 693.33", "Al bonded to 2 F and 2 O, 1.0 Å deep: 81.18", "Al bonded to 2 F and 2 O, 2.4 Å deep: 81.94", "O bonded to 3 Al, 2.1 Å deep: 537.58", "O bonded to 3 Al, 2.3 Å deep: 538.76", "F bonded to Al, 0.5 Å deep: 690.53", "F bonded to Al, 1.5 Å deep: 691.86", "Al bonded to 2 F and 3 O, 1.5 Å deep: 81.08", "Al bonded to F and 4 O, 2.0 Å deep: 82.10", "Al bonded to 4 O and 2 F, 2.7 Å deep: 81.97", "Al bonded to 4 O, 2.9 Å deep: 80.53", "Al bonded to 4 O, 2.7 Å deep: 81.53"], "structure": {"about": "In Å, with z along the outward normal. The atoms with lines are numbered, and the rest of the species and the slab's nearest atoms follow.", "cell_ang": [[10.363, 0.0, 0.0], [-0.074, 10.699, 0.0], [0.0, 0.0, 26.0]], "atoms": ["Al1 0.00 0.00 0.00", "C2 -0.22 2.04 -1.20", "C3 -1.69 -0.94 -0.08", "Al4 0.06 2.43 -3.15", "F5 1.04 -0.70 -1.31", "O6 1.13 2.79 -5.40", "Al7 0.33 7.83 -3.35", "H -2.47 -0.46 0.51", "H -1.57 -1.96 0.30", "H -2.07 -1.03 -1.10", "H -0.70 2.73 -0.51", "H -0.88 1.18 -1.37", "H 0.81 1.84 -0.87", "C 1.13 0.39 1.52", "H 0.68 1.12 2.19", "H 1.32 -0.51 2.11", "H 2.11 0.78 1.22", "F 0.55 7.23 -1.83", "O -0.72 9.20 -3.72", "Al 2.02 -0.47 -2.77", "Al 1.38 2.76 -7.17", "O -0.89 6.78 -4.20", "F 1.49 3.56 -2.98", "O 1.93 8.68 -3.73", "Al 2.43 3.77 -4.50", "Al 2.00 1.16 -5.15", "O -1.37 1.44 -3.80", "O 1.21 0.92 -3.47", "O -1.03 3.86 -3.96", "O 2.56 1.41 -6.97", "O 3.40 2.26 -4.38", "O 3.18 4.29 -6.18", "O 1.34 5.39 -4.86", "Al -1.84 8.23 -4.91", "F 3.55 -0.23 -2.18", "O -0.23 2.33 -7.73", "Al -2.36 2.76 -4.46", "O 0.53 0.07 -5.74", "Al -0.45 5.23 -4.89", "Al -0.84 0.00 -4.62", "F -3.30 8.55 -3.77"]}, "run_times": ["the ground state of a slab in VASP, in PBEsol and then r²SCAN and then HSE06, with its answer to a field (116 atoms): 977 s on 16 vCPUs (AMD EPYC).", "a core hole of a slab in VASP, in PBEsol and then r²SCAN and then HSE06, 7 runs (116 atoms): 329 to 640 s each on 16 vCPUs (AMD EPYC, Intel Xeon)."]}